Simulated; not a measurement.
{"formula": "AmAu4", "space_group": "I4/mmm", "property": "orbital make-up of the electronic states", "method": {"name": "r²SCAN, with Löwdin's projections of the states", "program": "our DFT code", "known_error": "In our tests on 61 crystals, our DFT code and VASP agreed within 0.05 eV on a centre and 1 point on a share nine times in ten, but another choice of orbitals often changes a share by 10 to 60% of itself, and typically moves a centre by 0.1 eV, or by 0.3 for an early metal's d and 0.7 for a metal's p."}, "notes": ["Our DFT code projects the states on free atoms' orbitals, made orthogonal by Löwdin's method, and our own script averages over energy, so counts and shares are approximate.", "A shell's centre is the mean energy of the middle 80% of its filled states, over all its element's atoms, and its marks are the means around their 10% and 90% points. Its count includes its share of the bonds, so a formally empty shell has one too.", "Energies are from the Fermi level, and states are counted down to −12 eV, or −17 for Am 6d. A shell may have gaps between its marks, so its centre is a mean and needn't be a level. Weight in a distant band can pull a mark far out, and the centre too.", "In reality the 5f states of Am are much changed by spin–orbit coupling and by correlation, which are left out, so their figures are only a rough guide.", "Densities of states are of both spins, and are converged to about 5%, except beside narrow peaks and in dips. Those at the Fermi level are averaged over about 0.1 eV, so beside a steep edge they take in its tail.", "The rest of the states lies in shells that aren't named, such as most elements' outer s, or in no orbital, as between the atoms. Most metals' empty p shells aren't projected on, so their neighbours' counts and shares take in part of that weight.", "The d shell of Am is wide enough to take in part of the neighbours' states, so its weight in the filled states and at the Fermi level can be too high.", "These states are calculated without spin–orbit coupling, which would split Au 5d.", "The remaining notes are on the crystal's structure and ground state.", "Nearly all the compounds of Am from which the hull is built are copies of like elements' compounds, so a missing competing phase is likelier than usual.", "A partly filled 5f shell has several states in r²SCAN, and a calculation can end in one that is up to 0.1 eV per atom above the lowest, with another gap and another ranking of the magnetic orders. In our tests, r²SCAN's volumes for metals with moments on americium ran from 4 to 15% too large. In our tests against measurement, r²SCAN bound trivalent americium too weakly, by about 0.8 eV for each Am atom, and tetravalent by 0.4. So it can make americium divalent where it really isn't.", "The ground state's moments on americium are the spins alone, without the orbital moments that spin–orbit coupling brings. In trivalent americium, the usual kind, the orbital moment cancels the spin, so americium may really have no moment.", "DFT can miss strong correlation in the 5f bands of americium, so the real states at the Fermi level may be quite different.", "r²SCAN can give a metal moments that are too large, or that the real one lacks, and can choose the wrong order."], "caution": "The crystal's structure or ground state is in some doubt; see the notes after the results.", "values": {"filled_shells": {"Am 6d": {"electrons_per_atom": 2.1, "centre_eV": -3.5, "lower_mark_eV": -6.4, "upper_mark_eV": -0.5}, "Am 5f": {"electrons_per_atom": 6.7, "centre_eV": -0.45, "lower_mark_eV": -0.9, "upper_mark_eV": -0.3}, "Au 5d": {"electrons_per_atom": 9.7, "centre_eV": -4.29, "lower_mark_eV": -5.9, "upper_mark_eV": -2.6}}, "states_at_the_fermi_level_per_eV_per_atom": 0.49, "mean_states_per_eV_per_atom_in_ranges_from_the_fermi_level": {"−1.5 to 0 eV": 1.16, "−0.3 to 0 eV": 0.73, "0 to 0.3 eV": 0.41, "0 to 1.5 eV": 0.41}, "shares_at_the_fermi_level_percent": {"Am 5f": 39, "Am 6d": 22, "Au 5d": 13, "the rest": 26}, "states_at_the_fermi_level_per_eV_per_atom_of_its_element": {"Am 6d": 0.53, "Am 5f": 0.95, "Au 5d": 0.079}}, "structure": {"cell": {"a": 6.59, "c": 4.884}, "sites": [["Am", "2a", 0, 0, 0], ["Au", "8j", 0.2017, 0.5, 0]], "relaxed_in": "r²SCAN", "starting_structure": "a guess, made by putting other elements into another crystal's structure, with its cell estimated from like compounds, by learned potentials and a fit to DFT's volumes"}, "ground_state": {"method": "r²SCAN", "program": "our DFT code", "energy_above_hull_meV_per_atom": 40, "magnetic_order": "antiferromagnetic"}, "notes_on_the_results": {"notes": ["Within 1.5 eV of the Fermi level the density of states, per eV and atom and averaged over about 0.1 eV, is highest (4.42) at −0.45 eV. It stays above half of that from −0.58 to −0.33 eV. Within 1.5 eV of the Fermi level it is lowest (0.29) at −1.40 eV.", "The remaining notes are on the crystal's structure and ground state.", "In its magnetic order, a distortion strains the crystal by up to 0.4% and shifts atoms by up to 0.01 Å, which is averaged out in the structure that is given.", "Spin–orbit coupling takes the ground state's density of states at the Fermi level from 0.49 to 0.86 per eV per atom. So large a change may come from a sharp peak, and is then unreliable."]}, "run_times": {"this_property": ["Our DFT code, r²SCAN single point with density of states (10 atoms, 245 k-points, 1,521-point k-mesh for the density of states, spin-polarised): 82 s on 16 vCPUs (Intel Xeon)."]}}